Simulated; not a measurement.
{"formula": "Ti4NiZn5", "space_group": "P4/mmm", "property": "electric field gradients and quadrupole couplings", "method": {"name": "r²SCAN", "program": "our DFT code", "known_error": "In our tests on 74 crystals, none a known magnet or with a U, 83 quadrupole couplings lay typically 10% from the measured ones, but small ones can be far off, and in four salts with nearly degenerate d orbitals Fe's Mössbauer splittings were mostly 1.6 to 3 times too large."}, "notes": ["The gradients are for atoms at rest. Vzz is the tensor's principal value of largest size. A coupling is the size of eQVzz/h, for the isotope's tabulated quadrupole moment Q (Stone, IAEA, INDC(NDS)-0833, 2021). A site's number counts its element's sites in the structure's order.", "The gradient at Ni is less sure than the known error says. In our repeats of gradients over 0.3 × 10²¹ V/m² that passed our other checks, our DFT code's and VASP's sizes differed by over a quarter at 17 of 48 sites of Ni and 12 of 44 of Ir, against 4% of all others.", "The gradients are those of the magnetic state, whose order, uneven filling of the orbitals or slight distortion can give a site a gradient or an asymmetry that the structure's symmetry forbids. Where it makes a site's atoms differ, the largest is given. An NQR line leaves out the hyperfine field of that order, which would split it.", "The remaining notes are on the crystal's structure and ground state.", "r²SCAN can give a metal moments that are too large, or that the real one lacks, and can choose the wrong order."], "caution": "Some of these results are doubtful; see the notes after them.", "values": {"sites": {"Ti1": {"Vzz_1e21_V_per_m2": 1.86, "asymmetry": 0.0, "isotope": "49Ti", "quadrupole_coupling_size_MHz": 11.1, "highest_NQR_line_MHz": 2.38}, "Ti2": {"Vzz_1e21_V_per_m2": 1.9, "asymmetry": 0.0, "isotope": "49Ti", "quadrupole_coupling_size_MHz": 11.3, "highest_NQR_line_MHz": 2.43}, "Ni": {"Vzz_1e21_V_per_m2": 1.81, "asymmetry": 0.0, "isotope": "61Ni", "quadrupole_coupling_size_MHz": 7.07, "highest_NQR_line_MHz": 3.54}, "Zn1": {"Vzz_1e21_V_per_m2": -4.22, "asymmetry": 0.0, "Vzz_axis": "along c", "isotope": "67Zn", "quadrupole_coupling_size_MHz": 12.4, "highest_NQR_line_MHz": 3.73}, "Zn2": {"Vzz_1e21_V_per_m2": -2.1, "asymmetry": 0.0, "Vzz_axis": "along c", "isotope": "67Zn", "quadrupole_coupling_size_MHz": 6.19, "highest_NQR_line_MHz": 1.86}, "Zn3": {"Vzz_1e21_V_per_m2": -4.27, "asymmetry": 0.0, "Vzz_axis": "along c", "isotope": "67Zn", "quadrupole_coupling_size_MHz": 12.6, "highest_NQR_line_MHz": 3.78}}}, "structure": {"cell": {"a": 2.833, "c": 18.203}, "sites": [["Ti", "2g", 0, 0, 0.1835], ["Ti", "2g", 0, 0, 0.3946], ["Ni", "1a", 0, 0, 0], ["Zn", "1d", 0.5, 0.5, 0.5], ["Zn", "2h", 0.5, 0.5, 0.0789], ["Zn", "2h", 0.5, 0.5, 0.2891]], "relaxed_in": "r²SCAN", "starting_structure": "a calculated one from the Alexandria database"}, "ground_state": {"method": "r²SCAN", "program": "our DFT code", "energy_above_hull_meV_per_atom": 64, "magnetic_order": "ferrimagnetic", "kind_of_order_is_decided_in_this_method": false}, "notes_on_the_results": {"notes": ["At Ti1, Ti2 and Ni, a coarser mesh of k-points may change the gradient by up to a quarter, or by 0.04 × 10²¹ V/m² where it is small.", "The remaining notes are on the crystal's structure and ground state.", "The crystal's relaxation moved far from the starting structure.", "The magnetic order is undecided, since the lowest states are too close to rank with confidence. Its opposed Ti moments are equal, as in an antiferromagnet, and it counts as ferrimagnetic only because no symmetry relates their sites."]}, "run_times": {"this_property": ["Our DFT code, r²SCAN single point with electric field gradients, 2 runs (10 atoms, spin-polarised): 79 s (1,296 k-points) and 1.9 min (2,646 k-points) on 16 vCPUs (AMD EPYC)."]}}